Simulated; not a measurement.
{"material": "Pd₂Ge on GaN(000-1)", "family": "contacts to nitride semiconductors", "design": {"semiconductor": "GaN", "face": "(000-1)", "contact": "Pd2Ge"}, "name": "Pd₂Ge on GaN(000-1)", "semiconductor": "GaN", "semiconductor_face": "(000-1)", "contact": "Pd2Ge", "contact_structure": "Fe₂P type", "contact_space_group": "P-62m", "spin": "none, so any magnetic order is left out", "terminating_element": null, "segregated_element": null, "method": "Periodic cells of alternating semiconductor and contact, each with two interfaces and its own orientation of the contact, which takes the strain. The learned potential PET-MAD chose each cell's endings and arrangement. Our DFT code then relaxed all but the semiconductor's middle in r²SCAN (PAW, 480 eV). A barrier joins r²SCAN's Fermi level to the bulk's HSE06 band edges through the electrostatic potential in that middle, with spin–orbit coupling in the valence edge. It is the named face's, and the interface energy is the mean of that face's and the opposite one's. The interface energy is against the bulk semiconductor and the strained contact, whose strain energy is the learned potential's, at the chemical potentials given, which are in the middle of any range that is left free, and against the pure element for any added atoms. That with no reservoir has each cell at the potentials that favour it least, of those that the two crystals allow. A relaxation has settled once its forces are under 0.12 eV/Å and the next step promises under 0.03 eV, or once they are under 0.35 eV/Å and two steps have gained under 0.03 eV.", "check_against_measurements": {"summary": "This method failed its comparison with measurements on such contacts. Against published electron barriers of 13 contacts on GaN and AlN, it was 1.16 eV off (root mean square), though studies of n-type and p-type layers differ by more than that among themselves. Within one study, the difference between two contacts was 1.00 eV off, which is worse than the 0.42 eV of predicting none. AlGaN₂, BN, most compounds and interface energies are unchecked. That comparison came before the search was made to favour stoichiometric faces, and a rerun of most of its cases was still worse than predicting none. The calculated gaps of GaN and AlN are 3.15 and 5.61 eV, against a measured 3.43 (Liu et al., MRS Proceedings) and 6.02 (Physical Review B 82, 075208, 2010). So these values are this method's, and aren't known to be a real contact's.", "properties": {}}, "notes": ["on this polar face the barrier is rough, as the potential's slope in the semiconductor's middle is followed in a straight line to the face", "every interface is clean and at 0 K; the search lets the outer 3 to 4 Å of each crystal mix, which for a reactive metal can take up most or all of the contact, as that may be only 11 Å thick", "the search is short and can miss the lowest arrangement, and the barriers have no image lowering or band bending", "the k-mesh is shifted to leave out the zone's centre, so states at a band's very edge aren't sampled; a negative barrier means that the Fermi level lies in the band, and its size is rough", "VASP supplied the band edges' small steps from the k-mesh to the true extrema, and the spin–orbit shift", "in choosing the cells, any more or less N than a stoichiometric face has was priced at whichever end of the semiconductor's range of chemical potentials favours it least", "the search could add or remove outer atoms, so the element that meets the contact needn't be the one that usually ends this face"], "electron_barrier_eV": 2.12, "hole_barrier_eV": 1.03, "hse06_band_gap_eV": 3.15, "interface_energy_J_per_m2": 1.84, "interface_energy_with_no_reservoir_J_per_m2": 1.86, "values_are": "means over the cells", "cells_without_a_result": 0, "barrier_standard_error_eV": 0.19, "barrier_standard_error_is": "from the 0.27 eV by which such a contact's cells usually scatter", "chemical_potentials_against_the_elements_eV": {"Ga": -0.65, "N": -0.65, "Pd": -0.4, "Ge": -0.8}, "cells": [{"contact_face": "(0001)", "contact_strains_percent": [-4.6, -4.6], "area_angstrom2": 35.2, "formula": "Ga36Ge12N36Pd24", "electron_barrier_eV": 2.23, "hole_barrier_eV": 0.92, "interface_energy_J_per_m2": 1.79, "rough_electron_barrier_at_the_opposite_face_eV": 1.34, "k_mesh": [6, 6, 1], "largest_force_eV_per_angstrom": 0.078, "relaxation_settled": true, "thickest_mixed_layer_angstrom": 0.0, "contact_atoms": 36, "contact_atoms_over_3.6_angstrom_from_the_semiconductors": 27, "structure_from_the_learned_potential": {"lattice_angstrom": [[6.377, 0.0, 0.0], [3.188, 5.523, 0.0], [-0.008, -0.029, 39.121]], "species": ["Pd", "Pd", "Pd", "Ge", "Ge", "Ge", "Pd", "Pd", "Pd", "Ga", "Ga", "Ga", "Ga", "N", "N", "N", "N", "Ga", "Ga", "Ga", "Ga", "N", "N", "N", "N", "Ga", "Ga", "Ga", "Ga", "N", "N", "N", "N", "Ga", "Ga", "Ga", "Ga", "N", "N", "N", "N", "Ga", "Ga", "Ga", "Ga", "N", "N", "N", "N", "Ga", "Ga", "Ga", "Ga", "N", "N", "N", "N", "Ga", "Ga", "Ga", "Ga", "N", "N", "N", "N", "Ga", "Ga", "Ga", "Ga", "N", "N", "N", "N", "Ga", "Ga", "Ga", "Ga", "N", "N", "N", "N", "Ge", "Pd", "Pd", "Pd", "Ge", "Pd", "Pd", "Pd", "Ge", "Ge", "Pd", "Pd", "Pd", "Ge", "Pd", "Pd", "Ge", "Pd", "Ge", "Pd", "Pd", "Pd", "Ge", "Pd", "Pd", "Ge", "Pd"], "cartesian_positions_angstrom": [[2.569, 3.77, -15.075], [5.163, 1.47, -15.075], [1.866, 0.359, -15.076], [6.389, 3.71, -15.024], [3.202, 5.549, -13.286], [3.201, 1.87, -13.302], [4.765, 3.686, -13.095], [7.183, 5.13, -13.106], [7.223, 2.31, -13.109], [4.798, 2.792, -10.723], [7.938, 2.755, -10.723], [6.398, 5.49, -10.724], [0.003, -0.004, -10.654], [3.162, 3.669, -10.075], [1.617, 0.899, -10.076], [4.79, 0.946, -10.079], [6.378, 3.679, -10.008], [3.178, 3.672, -8.095], [4.783, 0.929, -8.098], [1.605, 0.912, -8.096], [6.378, 3.679, -8.068], [6.376, -0.003, -7.481], [1.594, 2.748, -7.461], [4.774, 2.762, -7.462], [3.197, 0.002, -7.462], [0.001, -0.001, -5.511], [1.595, 2.758, -5.502], [3.192, 0.001, -5.502], [4.781, 2.762, -5.502], [4.785, 0.92, -4.875], [6.377, 3.681, -4.876], [1.594, 0.917, -4.875], [3.187, 3.682, -4.875], [4.783, 0.92, -2.917], [6.377, 3.682, -2.917], [1.594, 0.92, -2.917], [3.188, 3.682, -2.917], [0.0, 0.0, -2.277], [1.594, 2.761, -2.277], [3.188, 0.0, -2.277], [4.783, 2.761, -2.277], [0.0, 0.0, -0.32], [1.594, 2.761, -0.32], [3.188, 0.0, -0.32], [4.783, 2.761, -0.32], [4.783, 0.92, 0.32], [6.377, 3.682, 0.32], [1.594, 0.92, 0.32], [3.188, 3.682, 0.32], [4.783, 0.92, 2.277], [6.377, 3.682, 2.277], [1.594, 0.92, 2.277], [3.188, 3.682, 2.277], [0.0, 0.0, 2.917], [1.594, 2.761, 2.917], [3.188, 0.0, 2.917], [4.783, 2.761, 2.917], [0.001, 0.003, 4.874], [1.593, 2.762, 4.873], [3.192, 0.002, 4.873], [4.783, 2.766, 4.873], [4.783, 0.927, 5.502], [6.377, 3.684, 5.509], [1.598, 0.921, 5.502], [3.185, 3.682, 5.502], [6.378, 3.685, 7.469], [4.79, 0.933, 7.464], [1.599, 0.914, 7.464], [3.178, 3.686, 7.464], [6.376, 0.003, 8.076], [6.391, 5.525, 8.095], [7.963, 2.752, 8.095], [4.775, 2.777, 8.095], [3.229, 0.046, 10.061], [1.612, 2.712, 10.062], [4.729, 2.781, 10.062], [0.002, 0.006, 10.046], [6.378, 3.687, 10.649], [4.815, 0.96, 10.652], [1.609, 0.881, 10.653], [3.144, 3.697, 10.654], [6.378, 3.69, 12.547], [5.356, 1.361, 12.723], [2.526, 3.967, 12.725], [1.684, 0.214, 12.726], [3.19, 1.845, 13.756], [7.293, 2.294, 14.58], [4.716, 3.588, 14.584], [7.13, 5.177, 14.585], [0.004, 0.004, 14.662], [6.382, 3.684, 16.468], [1.864, 0.349, 16.479], [5.148, 1.44, 16.481], [2.563, 3.737, 16.479], [0.004, 0.0, 18.364], [4.737, 3.673, 18.374], [7.21, 2.263, 18.374], [3.192, 1.842, 18.215], [7.195, 5.112, 18.377], [6.382, 3.681, 20.27], [1.935, 0.393, 20.25], [5.069, 1.476, 20.251], [2.57, 3.646, 20.251], [0.004, -0.002, 22.079], [4.739, 3.673, 22.163], [7.208, 2.261, 22.167], [3.193, 1.839, 22.171], [7.197, 5.106, 22.166]]}, "structure_relaxed_in_r2scan": {"lattice_angstrom": [[6.377, 0.0, 0.0], [3.188, 5.523, 0.0], [-0.04, -0.056, 39.124]], "species": ["Pd", "Pd", "Pd", "Ge", "Ge", "Ge", "Pd", "Pd", "Pd", "Ga", "Ga", "Ga", "Ga", "N", "N", "N", "N", "Ga", "Ga", "Ga", "Ga", "N", "N", "N", "N", "Ga", "Ga", "Ga", "Ga", "N", "N", "N", "N", "Ga", "Ga", "Ga", "Ga", "N", "N", "N", "N", "Ga", "Ga", "Ga", "Ga", "N", "N", "N", "N", "Ga", "Ga", "Ga", "Ga", "N", "N", "N", "N", "Ga", "Ga", "Ga", "Ga", "N", "N", "N", "N", "Ga", "Ga", "Ga", "Ga", "N", "N", "N", "N", "Ga", "Ga", "Ga", "Ga", "N", "N", "N", "N", "Ge", "Pd", "Pd", "Pd", "Ge", "Pd", "Pd", "Pd", "Ge", "Ge", "Pd", "Pd", "Pd", "Ge", "Pd", "Pd", "Ge", "Pd", "Ge", "Pd", "Pd", "Pd", "Ge", "Pd", "Pd", "Ge", "Pd"], "cartesian_positions_angstrom": [[2.611, 3.879, -15.108], [5.116, 1.516, -15.1], [1.897, 0.346, -15.069], [6.415, 3.716, -15.058], [3.208, 5.6, -13.287], [3.222, 1.918, -13.263], [4.799, 3.713, -13.111], [7.183, 5.154, -13.134], [7.258, 2.347, -13.166], [4.773, 2.794, -10.735], [7.939, 2.72, -10.728], [6.402, 5.475, -10.756], [-0.012, -0.019, -10.674], [3.14, 3.661, -10.055], [1.615, 0.869, -10.072], [4.786, 0.948, -10.07], [6.378, 3.657, -10.018], [3.167, 3.667, -8.096], [4.779, 0.927, -8.107], [1.601, 0.898, -8.105], [6.374, 3.668, -8.079], [6.371, -0.008, -7.473], [1.587, 2.735, -7.455], [4.768, 2.76, -7.456], [3.196, -0.008, -7.461], [-0.0, -0.003, -5.512], [1.594, 2.752, -5.502], [3.192, -0.002, -5.505], [4.779, 2.76, -5.503], [4.785, 0.919, -4.873], [6.377, 3.678, -4.875], [1.595, 0.913, -4.873], [3.185, 3.681, -4.873], [4.783, 0.92, -2.917], [6.377, 3.682, -2.917], [1.594, 0.92, -2.917], [3.188, 3.682, -2.917], [0.0, 0.0, -2.277], [1.594, 2.761, -2.277], [3.188, 0.0, -2.277], [4.783, 2.761, -2.277], [0.0, 0.0, -0.32], [1.594, 2.761, -0.32], [3.188, 0.0, -0.32], [4.783, 2.761, -0.32], [4.783, 0.92, 0.32], [6.377, 3.682, 0.32], [1.594, 0.92, 0.32], [3.188, 3.682, 0.32], [4.783, 0.92, 2.277], [6.377, 3.682, 2.277], [1.594, 0.92, 2.277], [3.188, 3.682, 2.277], [0.0, 0.0, 2.917], [1.594, 2.761, 2.917], [3.188, 0.0, 2.917], [4.783, 2.761, 2.917], [0.002, 0.004, 4.876], [1.596, 2.763, 4.874], [3.193, 0.003, 4.874], [4.784, 2.767, 4.874], [4.785, 0.928, 5.502], [6.379, 3.684, 5.506], [1.6, 0.922, 5.502], [3.188, 3.685, 5.502], [6.377, 3.684, 7.466], [4.789, 0.933, 7.461], [1.599, 0.915, 7.462], [3.179, 3.691, 7.461], [6.376, 0.008, 8.076], [6.391, 5.524, 8.093], [7.966, 2.755, 8.093], [4.775, 2.777, 8.094], [3.229, 0.044, 10.056], [1.625, 2.716, 10.057], [4.725, 2.777, 10.059], [0.004, 0.012, 10.05], [6.382, 3.674, 10.66], [4.809, 0.96, 10.658], [1.619, 0.886, 10.646], [3.15, 3.709, 10.662], [6.388, 3.704, 12.544], [5.358, 1.33, 12.73], [2.544, 3.948, 12.756], [1.664, 0.254, 12.73], [3.208, 1.847, 13.783], [7.322, 2.303, 14.586], [4.746, 3.585, 14.57], [7.106, 5.182, 14.61], [0.007, 0.021, 14.702], [6.391, 3.655, 16.473], [1.85, 0.279, 16.499], [5.133, 1.454, 16.472], [2.565, 3.818, 16.485], [-0.014, -0.004, 18.398], [4.736, 3.658, 18.379], [7.218, 2.235, 18.362], [3.18, 1.849, 18.161], [7.181, 5.112, 18.368], [6.396, 3.651, 20.251], [1.941, 0.363, 20.252], [5.042, 1.482, 20.254], [2.561, 3.672, 20.258], [-0.008, 0.002, 22.059], [4.745, 3.676, 22.134], [7.219, 2.237, 22.168], [3.194, 1.849, 22.174], [7.182, 5.103, 22.146]]}}, {"contact_face": "(10-10)", "contact_strains_percent": [5.3, -4.6], "area_angstrom2": 70.4, "formula": "Ga72Ge27N72Pd53", "electron_barrier_eV": 2.01, "hole_barrier_eV": 1.14, "interface_energy_J_per_m2": 1.89, "rough_electron_barrier_at_the_opposite_face_eV": 1.29, "k_mesh": [4, 2, 1], "largest_force_eV_per_angstrom": 0.116, "relaxation_settled": true, "thickest_mixed_layer_angstrom": 0.0, "contact_atoms": 80, "contact_atoms_over_3.6_angstrom_from_the_semiconductors": 62, "structure_from_the_learned_potential": {"lattice_angstrom": [[6.377, 0.0, 0.0], [0.0, 11.045, 0.0], [-0.826, 5.258, 41.231]], "species": ["Pd", "Pd", "Pd", "Ge", "Ge", "Ge", "Pd", "Pd", "Pd", "Pd", "Pd", "Ge", "Pd", "Ge", "Pd", "Pd", "Ge", "Pd", "Ga", "Ga", "Ga", "Ga", "Ga", "Ga", "Ga", "Ga", "N", "N", "N", "N", "N", "N", "N", "N", "Ga", "Ga", "Ga", "Ga", "Ga", "Ga", "Ga", "Ga", "N", "N", "N", "N", "N", "N", "N", "N", "Ga", "Ga", "Ga", "Ga", "Ga", "Ga", "Ga", "Ga", "N", "N", "N", "N", "N", "N", "N", "N", "Ga", "Ga", "Ga", "Ga", "Ga", "Ga", "Ga", "Ga", "N", "N", "N", "N", "N", "N", "N", "N", "Ga", "Ga", "Ga", "Ga", "Ga", "Ga", "Ga", "Ga", "N", "N", "N", "N", "N", "N", "N", "N", "Ga", "Ga", "Ga", "Ga", "Ga", "Ga", "Ga", "Ga", "N", "N", "N", "N", "N", "N", "N", "N", "Ga", "Ga", "Ga", "Ga", "Ga", "Ga", "Ga", "Ga", "N", "N", "N", "N", "N", "N", "N", "N", "Ga", "Ga", "Ga", "Ga", "Ga", "Ga", "Ga", "Ga", "N", "N", "N", "N", "N", "N", "N", "N", "Ga", "Ga", "Ga", "Ga", "Ga", "Ga", "Ga", "Ga", "N", "N", "N", "N", "N", "N", "N", "N", "Ge", "Pd", "Ge", "Pd", "Ge", "Pd", "Pd", "Pd", "Pd", "Pd", "Pd", "Pd", "Ge", "Ge", "Ge", "Pd", "Pd", "Pd", "Pd", "Pd", "Ge", "Ge", "Ge", "Pd", "Pd", "Pd", "Pd", "Pd", "Pd", "Ge", "Ge", "Ge", "Pd", "Pd", "Pd", "Pd", "Pd", "Pd", "Ge", "Ge", "Ge", "Pd", "Pd", "Pd", "Pd", "Pd", "Pd", "Ge", "Ge", "Ge", "Pd", "Pd", "Pd", "Pd", "Pd", "Pd", "Ge", "Ge", "Ge", "Pd", "Pd", "Pd"], "cartesian_positions_angstrom": [[1.79, 6.333, -15.358], [1.866, 2.638, -15.306], [1.783, 9.986, -15.376], [3.676, 8.182, -15.003], [3.667, 4.557, -14.96], [3.682, 0.712, -14.953], [6.096, 0.745, -14.587], [6.046, 8.153, -14.568], [6.082, 4.539, -14.6], [4.348, 2.654, -13.34], [4.365, 9.897, -13.043], [0.451, 2.649, -13.152], [2.114, 8.166, -13.07], [0.512, 9.992, -13.047], [4.279, 6.36, -13.196], [2.171, 4.475, -12.99], [0.483, 6.326, -13.031], [2.213, 0.798, -12.999], [3.222, -0.025, -10.794], [3.182, 5.521, -10.806], [4.776, 2.754, -10.79], [4.718, 8.308, -10.773], [1.617, 2.781, -10.708], [1.601, 8.263, -10.636], [6.388, 11.003, -10.625], [0.018, 5.541, -10.609], [4.803, 0.917, -10.1], [6.36, 3.682, -10.076], [3.172, 9.222, -10.016], [3.21, 3.68, -10.07], [1.61, 0.92, -10.075], [6.347, 9.154, -10.035], [4.763, 6.46, -10.087], [1.627, 6.431, -9.996], [4.784, 0.921, -8.113], [3.198, 3.681, -8.104], [3.186, 9.211, -8.069], [6.37, 3.675, -8.098], [1.605, 0.918, -8.093], [6.364, 9.181, -8.07], [4.769, 6.449, -8.098], [1.61, 6.435, -8.055], [6.378, -0.006, -7.484], [1.595, 2.762, -7.48], [6.368, 5.521, -7.476], [4.783, 2.752, -7.473], [1.592, 8.282, -7.449], [3.196, 0.008, -7.464], [4.77, 8.276, -7.45], [3.199, 5.51, -7.454], [-0.003, 5.521, -5.508], [1.594, 8.284, -5.494], [0.001, 0.0, -5.512], [1.595, 2.763, -5.512], [3.193, 5.517, -5.497], [4.78, 8.281, -5.494], [3.192, 0.004, -5.502], [4.784, 2.758, -5.509], [4.784, 6.44, -4.871], [6.374, 9.206, -4.875], [4.787, 0.92, -4.877], [6.377, 3.68, -4.88], [1.593, 6.438, -4.876], [3.187, 9.206, -4.873], [1.593, 0.921, -4.881], [3.189, 3.676, -4.876], [4.783, 6.443, -2.917], [6.377, 9.204, -2.917], [4.783, 0.92, -2.917], [6.377, 3.682, -2.917], [1.594, 6.443, -2.917], [3.188, 9.204, -2.917], [1.594, 0.92, -2.917], [3.188, 3.682, -2.917], [0.0, 5.522, -2.277], [1.594, 8.284, -2.277], [0.0, 0.0, -2.277], [1.594, 2.761, -2.277], [3.188, 5.522, -2.277], [4.783, 8.284, -2.277], [3.188, 0.0, -2.277], [4.783, 2.761, -2.277], [0.0, 5.522, -0.32], [1.594, 8.284, -0.32], [0.0, 0.0, -0.32], [1.594, 2.761, -0.32], [3.188, 5.522, -0.32], [4.783, 8.284, -0.32], [3.188, 0.0, -0.32], [4.783, 2.761, -0.32], [4.783, 6.443, 0.32], [6.377, 9.204, 0.32], [4.783, 0.92, 0.32], [6.377, 3.682, 0.32], [1.594, 6.443, 0.32], [3.188, 9.204, 0.32], [1.594, 0.92, 0.32], [3.188, 3.682, 0.32], [4.783, 6.443, 2.277], [6.377, 9.204, 2.277], [4.783, 0.92, 2.277], [6.377, 3.682, 2.277], [1.594, 6.443, 2.277], [3.188, 9.204, 2.277], [1.594, 0.92, 2.277], [3.188, 3.682, 2.277], [0.0, 5.522, 2.917], [1.594, 8.284, 2.917], [0.0, 0.0, 2.917], [1.594, 2.761, 2.917], [3.188, 5.522, 2.917], [4.783, 8.284, 2.917], [3.188, 0.0, 2.917], [4.783, 2.761, 2.917], [-0.001, 5.524, 4.87], [1.596, 8.288, 4.864], [0.005, 0.007, 4.871], [1.595, 2.759, 4.871], [3.185, 5.52, 4.869], [4.786, 8.29, 4.87], [3.188, 0.009, 4.878], [4.781, 2.76, 4.873], [4.778, 6.445, 5.485], [6.383, 9.213, 5.502], [4.79, 0.921, 5.521], [6.376, 3.677, 5.503], [1.592, 6.449, 5.494], [3.187, 9.211, 5.494], [1.591, 0.925, 5.529], [3.186, 3.676, 5.515], [4.765, 6.439, 7.436], [0.019, 9.215, 7.455], [0.002, 3.672, 7.454], [3.187, 9.217, 7.445], [4.8, 0.916, 7.481], [1.596, 6.452, 7.448], [3.176, 3.679, 7.478], [1.587, 0.937, 7.498], [-0.009, 5.517, 8.029], [4.793, 8.294, 8.031], [3.176, 5.521, 8.071], [3.194, 0.013, 8.083], [1.603, 8.294, 8.097], [4.786, 2.757, 8.114], [1.58, 2.774, 8.151], [0.006, 11.034, 8.163], [6.357, 5.561, 9.957], [4.764, 8.286, 9.964], [3.159, -0.003, 10.027], [3.154, 5.518, 10.056], [4.756, 2.791, 10.063], [1.647, 8.268, 10.076], [0.059, 11.022, 10.15], [1.598, 2.777, 10.15], [4.758, 6.457, 10.517], [3.227, 9.222, 10.623], [1.555, 6.429, 10.589], [1.617, 0.934, 10.704], [3.193, 3.703, 10.698], [6.338, 3.73, 10.737], [4.8, 0.925, 10.7], [6.388, 9.129, 10.742], [6.011, 4.196, 12.578], [1.154, 6.291, 12.692], [4.604, 0.777, 12.578], [4.661, 6.47, 12.62], [6.151, 8.515, 12.581], [3.744, 9.414, 12.711], [2.171, 1.16, 12.826], [3.547, 3.82, 12.863], [0.086, 10.684, 13.794], [1.205, 4.171, 14.507], [1.311, 8.162, 14.649], [5.448, 2.312, 14.466], [2.509, 10.415, 14.597], [2.892, 6.114, 14.455], [2.918, 2.305, 14.788], [5.238, 6.194, 15.204], [4.694, 9.318, 15.258], [1.232, 2.24, 16.63], [1.389, 6.037, 16.586], [1.291, 9.924, 16.732], [6.041, 4.149, 16.521], [6.093, 7.923, 16.759], [5.897, 11.528, 16.174], [3.539, 4.108, 16.459], [3.358, 7.897, 17.16], [3.503, 11.645, 16.648], [5.211, 2.319, 18.076], [5.239, 5.956, 18.092], [5.222, 9.881, 18.098], [2.819, 2.415, 18.53], [2.839, 5.874, 18.566], [2.844, 9.858, 18.627], [0.91, 4.178, 18.876], [0.925, 7.9, 18.958], [0.943, 11.617, 18.986], [4.203, 4.2, 20.134], [4.2, 7.894, 20.102], [4.143, 11.605, 20.14], [6.038, 2.372, 20.424], [6.039, 6.051, 20.439], [6.03, 9.764, 20.432], [2.045, 2.411, 20.888], [2.053, 6.035, 20.879], [2.038, 9.727, 20.92], [4.563, 2.382, 22.38], [4.558, 6.067, 22.39], [4.559, 9.724, 22.385], [2.882, 4.222, 22.412], [2.887, 7.889, 22.404], [2.877, 11.587, 22.395], [6.717, 4.228, 22.455], [6.737, 7.883, 22.417], [6.721, 11.58, 22.424], [2.07, 2.373, 23.904], [2.084, 6.054, 23.933], [2.08, 9.745, 23.923], [6.054, 2.368, 24.329], [6.064, 6.095, 24.323], [6.064, 9.716, 24.314], [4.216, 4.208, 24.666], [4.174, 7.898, 24.726], [4.208, 11.586, 24.648]]}, "structure_relaxed_in_r2scan": {"lattice_angstrom": [[6.377, 0.0, 0.0], [0.0, 11.045, 0.0], [-0.89, 5.269, 41.217]], "species": ["Pd", "Pd", "Pd", "Ge", "Ge", "Ge", "Pd", "Pd", "Pd", "Pd", "Pd", "Ge", "Pd", "Ge", "Pd", "Pd", "Ge", "Pd", "Ga", "Ga", "Ga", "Ga", "Ga", "Ga", "Ga", "Ga", "N", "N", "N", "N", "N", "N", "N", "N", "Ga", "Ga", "Ga", "Ga", "Ga", "Ga", "Ga", "Ga", "N", "N", "N", "N", "N", "N", "N", "N", "Ga", "Ga", "Ga", "Ga", "Ga", "Ga", "Ga", "Ga", "N", "N", "N", "N", "N", "N", "N", "N", "Ga", "Ga", "Ga", "Ga", "Ga", "Ga", "Ga", "Ga", "N", "N", "N", "N", "N", "N", "N", "N", "Ga", "Ga", "Ga", "Ga", "Ga", "Ga", "Ga", "Ga", "N", "N", "N", "N", "N", "N", "N", "N", "Ga", "Ga", "Ga", "Ga", "Ga", "Ga", "Ga", "Ga", "N", "N", "N", "N", "N", "N", "N", "N", "Ga", "Ga", "Ga", "Ga", "Ga", "Ga", "Ga", "Ga", "N", "N", "N", "N", "N", "N", "N", "N", "Ga", "Ga", "Ga", "Ga", "Ga", "Ga", "Ga", "Ga", "N", "N", "N", "N", "N", "N", "N", "N", "Ga", "Ga", "Ga", "Ga", "Ga", "Ga", "Ga", "Ga", "N", "N", "N", "N", "N", "N", "N", "N", "Ge", "Pd", "Ge", "Pd", "Ge", "Pd", "Pd", "Pd", "Pd", "Pd", "Pd", "Pd", "Ge", "Ge", "Ge", "Pd", "Pd", "Pd", "Pd", "Pd", "Ge", "Ge", "Ge", "Pd", "Pd", "Pd", "Pd", "Pd", "Pd", "Ge", "Ge", "Ge", "Pd", "Pd", "Pd", "Pd", "Pd", "Pd", "Ge", "Ge", "Ge", "Pd", "Pd", "Pd", "Pd", "Pd", "Pd", "Ge", "Ge", "Ge", "Pd", "Pd", "Pd", "Pd", "Pd", "Pd", "Ge", "Ge", "Ge", "Pd", "Pd", "Pd"], "cartesian_positions_angstrom": [[1.846, 6.319, -15.328], [1.865, 2.625, -15.336], [1.816, 9.978, -15.362], [3.723, 8.182, -15.008], [3.697, 4.518, -14.973], [3.708, 0.713, -14.96], [6.123, 0.725, -14.596], [6.081, 8.134, -14.538], [6.11, 4.544, -14.616], [4.364, 2.635, -13.334], [4.407, 9.914, -13.009], [0.434, 2.646, -13.196], [2.188, 8.152, -13.027], [0.542, 9.972, -13.067], [4.309, 6.324, -13.205], [2.192, 4.426, -12.975], [0.518, 6.303, -13.036], [2.215, 0.809, -13.004], [3.219, -0.027, -10.815], [3.176, 5.54, -10.828], [4.773, 2.762, -10.815], [4.692, 8.323, -10.788], [1.603, 2.795, -10.733], [1.58, 8.268, -10.632], [6.363, 10.987, -10.657], [-0.008, 5.577, -10.642], [4.795, 0.924, -10.1], [6.353, 3.71, -10.091], [3.151, 9.233, -10.001], [3.203, 3.688, -10.071], [1.59, 0.924, -10.102], [6.331, 9.151, -10.024], [4.744, 6.481, -10.07], [1.616, 6.435, -9.992], [4.781, 0.927, -8.128], [3.19, 3.688, -8.118], [3.179, 9.216, -8.069], [6.361, 3.689, -8.12], [1.599, 0.923, -8.12], [6.358, 9.182, -8.073], [4.757, 6.457, -8.106], [1.602, 6.438, -8.062], [6.376, -0.001, -7.483], [1.585, 2.768, -7.487], [6.358, 5.527, -7.468], [4.78, 2.759, -7.474], [1.586, 8.285, -7.437], [3.19, 0.019, -7.463], [4.765, 8.283, -7.437], [3.191, 5.515, -7.444], [-0.008, 5.523, -5.511], [1.59, 8.287, -5.492], [-0.002, 0.005, -5.518], [1.59, 2.765, -5.523], [3.189, 5.519, -5.499], [4.776, 8.284, -5.492], [3.188, 0.01, -5.508], [4.781, 2.762, -5.517], [4.78, 6.443, -4.865], [6.372, 9.211, -4.87], [4.784, 0.924, -4.874], [6.374, 3.683, -4.877], [1.59, 6.441, -4.871], [3.185, 9.213, -4.868], [1.591, 0.926, -4.878], [3.186, 3.677, -4.874], [4.783, 6.443, -2.917], [6.377, 9.204, -2.917], [4.783, 0.92, -2.917], [6.377, 3.682, -2.917], [1.594, 6.443, -2.917], [3.188, 9.204, -2.917], [1.594, 0.92, -2.917], [3.188, 3.682, -2.917], [0.0, 5.522, -2.277], [1.594, 8.284, -2.277], [0.0, 0.0, -2.277], [1.594, 2.761, -2.277], [3.188, 5.522, -2.277], [4.783, 8.284, -2.277], [3.188, 0.0, -2.277], [4.783, 2.761, -2.277], [0.0, 5.522, -0.32], [1.594, 8.284, -0.32], [0.0, 0.0, -0.32], [1.594, 2.761, -0.32], [3.188, 5.522, -0.32], [4.783, 8.284, -0.32], [3.188, 0.0, -0.32], [4.783, 2.761, -0.32], [4.783, 6.443, 0.32], [6.377, 9.204, 0.32], [4.783, 0.92, 0.32], [6.377, 3.682, 0.32], [1.594, 6.443, 0.32], [3.188, 9.204, 0.32], [1.594, 0.92, 0.32], [3.188, 3.682, 0.32], [4.783, 6.443, 2.277], [6.377, 9.204, 2.277], [4.783, 0.92, 2.277], [6.377, 3.682, 2.277], [1.594, 6.443, 2.277], [3.188, 9.204, 2.277], [1.594, 0.92, 2.277], [3.188, 3.682, 2.277], [0.0, 5.522, 2.917], [1.594, 8.284, 2.917], [0.0, 0.0, 2.917], [1.594, 2.761, 2.917], [3.188, 5.522, 2.917], [4.783, 8.284, 2.917], [3.188, 0.0, 2.917], [4.783, 2.761, 2.917], [0.001, 5.523, 4.873], [1.599, 8.288, 4.868], [0.007, 0.006, 4.874], [1.597, 2.758, 4.876], [3.187, 5.519, 4.873], [4.787, 8.289, 4.874], [3.19, 0.008, 4.882], [4.784, 2.759, 4.877], [4.781, 6.444, 5.485], [6.386, 9.213, 5.499], [4.793, 0.92, 5.519], [6.38, 3.677, 5.5], [1.595, 6.449, 5.492], [3.19, 9.211, 5.495], [1.594, 0.925, 5.53], [3.189, 3.675, 5.512], [4.771, 6.436, 7.439], [0.025, 9.212, 7.456], [0.009, 3.67, 7.456], [3.193, 9.216, 7.451], [4.805, 0.913, 7.482], [1.601, 6.449, 7.45], [3.181, 3.675, 7.478], [1.592, 0.934, 7.503], [-0.001, 5.515, 8.032], [4.8, 8.292, 8.027], [3.182, 5.517, 8.068], [3.2, 0.013, 8.086], [1.608, 8.29, 8.096], [4.793, 2.755, 8.107], [1.586, 2.772, 8.15], [0.011, 11.03, 8.164], [6.368, 5.563, 9.968], [4.77, 8.284, 9.965], [3.17, -0.006, 10.041], [3.165, 5.506, 10.058], [4.765, 2.785, 10.059], [1.661, 8.266, 10.081], [0.067, 11.02, 10.155], [1.61, 2.774, 10.157], [4.766, 6.458, 10.516], [3.24, 9.22, 10.619], [1.572, 6.428, 10.599], [1.626, 0.934, 10.708], [3.21, 3.694, 10.696], [6.345, 3.724, 10.736], [4.812, 0.925, 10.708], [6.398, 9.127, 10.747], [6.036, 4.178, 12.575], [1.111, 6.303, 12.695], [4.656, 0.803, 12.591], [4.578, 6.491, 12.611], [6.152, 8.531, 12.59], [3.754, 9.442, 12.718], [2.204, 1.066, 12.825], [3.604, 3.743, 12.872], [0.078, 10.707, 13.83], [1.247, 4.162, 14.469], [1.312, 8.175, 14.622], [5.432, 2.307, 14.583], [2.554, 10.404, 14.646], [2.882, 6.147, 14.471], [2.897, 2.261, 14.79], [5.252, 6.232, 15.156], [4.729, 9.359, 15.282], [1.262, 2.316, 16.625], [1.355, 6.044, 16.56], [1.264, 9.894, 16.687], [6.026, 4.176, 16.463], [6.07, 7.91, 16.772], [5.914, 11.584, 16.397], [3.53, 4.179, 16.389], [3.343, 7.886, 17.141], [3.485, 11.63, 16.719], [5.164, 2.426, 18.065], [5.214, 5.935, 18.085], [5.194, 9.808, 18.131], [2.796, 2.379, 18.573], [2.815, 5.876, 18.54], [2.8, 9.837, 18.611], [0.932, 4.173, 18.86], [0.92, 7.891, 18.945], [0.879, 11.636, 18.904], [4.16, 4.209, 20.144], [4.215, 7.874, 20.115], [4.137, 11.609, 20.114], [6.017, 2.37, 20.416], [6.035, 6.028, 20.426], [6.041, 9.774, 20.437], [2.016, 2.393, 20.906], [2.041, 6.039, 20.865], [2.042, 9.738, 20.905], [4.553, 2.375, 22.387], [4.562, 6.066, 22.395], [4.558, 9.729, 22.384], [2.88, 4.222, 22.407], [2.887, 7.887, 22.39], [2.882, 11.584, 22.392], [6.715, 4.223, 22.446], [6.743, 7.886, 22.388], [6.72, 11.583, 22.396], [2.051, 2.375, 23.896], [2.073, 6.051, 23.915], [2.062, 9.743, 23.9], [6.048, 2.344, 24.34], [6.063, 6.098, 24.323], [6.061, 9.724, 24.313], [4.213, 4.198, 24.664], [4.164, 7.904, 24.703], [4.178, 11.591, 24.657]]}}], "run_times": ["structure search with the learned potential PET-MAD, 2 runs (108 to 224 atoms): 617 to 1,641 s each on 16 vCPUs (AMD EPYC).", "r²SCAN relaxation in our DFT code, 2 runs (108 to 224 atoms): 78 to 294 s each on 16 vCPUs (AMD EPYC).", "r²SCAN single point in our DFT code (108 atoms): 412 s on 16 vCPUs (AMD EPYC).", "r²SCAN single point in our DFT code (224 atoms): 380 s on 16 vCPUs (Intel Xeon)."]}